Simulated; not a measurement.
{"series": "Ions by the loss of I from CBrₙI, in the gas", "what_changes": "the number of Br ligands, n", "about": "These values are gathered from the members' own records, and the series may have further members that aren't given here. A pair of members is compared in the methods that have both. The methods disagree on it if two put it in opposite orders, each by more than any stated margin, and it's otherwise too close to tell if one is within that margin. Signs are counted likewise. A percentage is null where the mean size is within the margin. Agreement between methods doesn't show that they're right.", "quantities": [{"quantity": "the threshold at 0 K of dissociative attachment, with the electron on what is lost, in eV", "methods_and_checks": ["A threshold is the least energy that an electron has to bring for the parts at rest, with no barrier or resonance calculated, and a negative one means that the step gives out energy. Single points in PySCF, in a triple-zeta basis with diffuse functions (quadruple zeta for CCSD(T)), on ωB97X-D3(BJ) structures, with a shared spin–orbit shift and, unless the value is vertical, zero-point energy. A member may never have been made. Each ion has the lowest form that any start reached. Other isomers weren't searched for, and may lie lower. Thresholds of attachment aren't checked against measurements."], "members": [{"member": "e⁻ + CI → C + I⁻", "ωB97M-V": -0.37, "PBE0-D3(BJ)": -0.1, "r²SCAN-D4": -0.12, "B2GP-PLYP-D3(BJ)": -0.33, "CCSD(T)": -0.3}, {"member": "e⁻ + CBrI → CBr + I⁻", "ωB97M-V": -1.01, "PBE0-D3(BJ)": -0.88, "r²SCAN-D4": -0.91, "B2GP-PLYP-D3(BJ)": -0.92, "CCSD(T)": -0.95}, {"member": "e⁻ + CBr2I → CBr2 + I⁻", "ωB97M-V": -1.28, "PBE0-D3(BJ)": -1.03, "r²SCAN-D4": -1.15, "B2GP-PLYP-D3(BJ)": -1.1, "CCSD(T)": -1.3}, {"member": "e⁻ + CBr3I → CBr3 + I⁻", "ωB97M-V": -1.32, "PBE0-D3(BJ)": -1.41, "r²SCAN-D4": -1.56, "B2GP-PLYP-D3(BJ)": -1.23, "CCSD(T)": -1.29}], "agreement": {"margin": 0.05, "all methods": {"on_each_member's_sign": {"agree": 4, "disagree": 0}, "on_each_pair's_order": {"agree": 5, "disagree": 0, "too_close_to_tell": 1}}, "PBE0-D3(BJ) against ωB97M-V": {"on_each_member's_sign": {"agree": 4, "disagree": 0}, "on_each_pair's_order": {"agree": 5, "disagree": 0, "too_close_to_tell": 1}, "mean_difference": 0.14, "mean_absolute_difference_as_percent_of_the_mean_size": 18.6, "mean_absolute_difference_in_changes_between_members_as_percent_of_their_mean_size": 38.5}, "r²SCAN-D4 against ωB97M-V": {"on_each_member's_sign": {"agree": 4, "disagree": 0}, "on_each_pair's_order": {"agree": 5, "disagree": 0, "too_close_to_tell": 1}, "mean_difference": 0.06, "mean_absolute_difference_as_percent_of_the_mean_size": 18.1, "mean_absolute_difference_in_changes_between_members_as_percent_of_their_mean_size": 48.1}, "B2GP-PLYP-D3(BJ) against ωB97M-V": {"on_each_member's_sign": {"agree": 4, "disagree": 0}, "on_each_pair's_order": {"agree": 5, "disagree": 0, "too_close_to_tell": 1}, "mean_difference": 0.1, "mean_absolute_difference_as_percent_of_the_mean_size": 10.1, "mean_absolute_difference_in_changes_between_members_as_percent_of_their_mean_size": 13.5}, "CCSD(T) against ωB97M-V": {"on_each_member's_sign": {"agree": 4, "disagree": 0}, "on_each_pair's_order": {"agree": 5, "disagree": 0, "too_close_to_tell": 1}, "mean_difference": 0.035, "mean_absolute_difference_as_percent_of_the_mean_size": 4.5, "mean_absolute_difference_in_changes_between_members_as_percent_of_their_mean_size": 9.6}}}, {"quantity": "the threshold at 0 K of dissociative ionisation, in eV", "methods_and_checks": ["A threshold is the least energy that an electron has to bring for the parts at rest, with no barrier or resonance calculated, and a negative one means that the step gives out energy. Single points in PySCF, in a triple-zeta basis with diffuse functions (quadruple zeta for CCSD(T)), on ωB97X-D3(BJ) structures, with a shared spin–orbit shift and, unless the value is vertical, zero-point energy. A member may never have been made. Each ion has the lowest form that any start reached. Other isomers weren't searched for, and may lie lower. The check that follows covers only the members that are marked as within it. On 16 measured thresholds of dissociative ionisation (of halomethanes, three hydrides and three carbonyls), ωB97M-V is off by a mean of 0.25 eV (2.1%), which passes the limit of 3% that was set beforehand, as do its trends."], "members": [{"member": "e⁻ + CI → C⁺ + I + 2 e⁻", "ωB97M-V": 13.86, "PBE0-D3(BJ)": 14.38, "r²SCAN-D4": 14.55, "B2GP-PLYP-D3(BJ)": 13.91, "CCSD(T)": 13.84}, {"member": "e⁻ + CBrI → CBr⁺ + I + 2 e⁻", "note": "It's within the check.", "ωB97M-V": 10.6, "PBE0-D3(BJ)": 11.01, "r²SCAN-D4": 11.03, "B2GP-PLYP-D3(BJ)": 10.71, "CCSD(T)": 10.61}, {"member": "e⁻ + CBr2I → CBr2⁺ + I + 2 e⁻", "ωB97M-V": 10.45, "PBE0-D3(BJ)": 10.57, "r²SCAN-D4": 10.43, "B2GP-PLYP-D3(BJ)": 10.47, "CCSD(T)": 10.48}, {"member": "e⁻ + CBr3I → CBr3⁺ + I + 2 e⁻", "note": "It's within the check.", "ωB97M-V": 9.39, "PBE0-D3(BJ)": 9.38, "r²SCAN-D4": 9.23, "B2GP-PLYP-D3(BJ)": 9.43, "CCSD(T)": 9.48}], "agreement": {"margin": 0.05, "all methods": {"on_each_member's_sign": {"agree": 4, "disagree": 0}, "on_each_pair's_order": {"agree": 6, "disagree": 0}}, "PBE0-D3(BJ) against ωB97M-V": {"on_each_member's_sign": {"agree": 4, "disagree": 0}, "on_each_pair's_order": {"agree": 6, "disagree": 0}, "mean_difference": 0.26, "mean_absolute_difference_as_percent_of_the_mean_size": 2.4, "mean_absolute_difference_in_changes_between_members_as_percent_of_their_mean_size": 13.9}, "r²SCAN-D4 against ωB97M-V": {"on_each_member's_sign": {"agree": 4, "disagree": 0}, "on_each_pair's_order": {"agree": 6, "disagree": 0}, "mean_difference": 0.235, "mean_absolute_difference_as_percent_of_the_mean_size": 2.9, "mean_absolute_difference_in_changes_between_members_as_percent_of_their_mean_size": 22.1}, "B2GP-PLYP-D3(BJ) against ωB97M-V": {"on_each_member's_sign": {"agree": 4, "disagree": 0}, "on_each_pair's_order": {"agree": 6, "disagree": 0}, "mean_difference": 0.055, "mean_absolute_difference_as_percent_of_the_mean_size": 0.5, "mean_absolute_difference_in_changes_between_members_as_percent_of_their_mean_size": 2.1}, "CCSD(T) against ωB97M-V": {"on_each_member's_sign": {"agree": 4, "disagree": 0}, "on_each_pair's_order": {"agree": 6, "disagree": 0}, "mean_difference": 0.0275, "mean_absolute_difference_as_percent_of_the_mean_size": 0.3, "mean_absolute_difference_in_changes_between_members_as_percent_of_their_mean_size": 2.6}}}, {"quantity": "the threshold at 0 K of dissociative attachment, with the electron on what remains, in eV", "methods_and_checks": ["A threshold is the least energy that an electron has to bring for the parts at rest, with no barrier or resonance calculated, and a negative one means that the step gives out energy. Single points in PySCF, in a triple-zeta basis with diffuse functions (quadruple zeta for CCSD(T)), on ωB97X-D3(BJ) structures, with a shared spin–orbit shift and, unless the value is vertical, zero-point energy. A member may never have been made. Each ion has the lowest form that any start reached. Other isomers weren't searched for, and may lie lower. Thresholds of attachment aren't checked against measurements."], "members": [{"member": "e⁻ + CI → C⁻ + I", "ωB97M-V": 1.23, "PBE0-D3(BJ)": 1.46, "r²SCAN-D4": 1.4, "B2GP-PLYP-D3(BJ)": 1.41, "CCSD(T)": 1.4}, {"member": "e⁻ + CBrI → CBr⁻ + I", "ωB97M-V": 0.46, "PBE0-D3(BJ)": 0.55, "r²SCAN-D4": 0.47, "B2GP-PLYP-D3(BJ)": 0.53, "CCSD(T)": 0.53}, {"member": "e⁻ + CBr2I → CBr2⁻ + I", "ωB97M-V": -0.24, "PBE0-D3(BJ)": -0.08, "r²SCAN-D4": -0.24, "B2GP-PLYP-D3(BJ)": -0.14, "CCSD(T)": -0.28}, {"member": "e⁻ + CBr3I → CBr3⁻ + I", "ωB97M-V": -0.68, "PBE0-D3(BJ)": -0.6, "r²SCAN-D4": -0.83, "B2GP-PLYP-D3(BJ)": -0.57, "CCSD(T)": -0.74}], "agreement": {"margin": 0.05, "all methods": {"on_each_member's_sign": {"agree": 4, "disagree": 0}, "on_each_pair's_order": {"agree": 6, "disagree": 0}}, "PBE0-D3(BJ) against ωB97M-V": {"on_each_member's_sign": {"agree": 4, "disagree": 0}, "on_each_pair's_order": {"agree": 6, "disagree": 0}, "mean_difference": 0.14, "mean_absolute_difference_as_percent_of_the_mean_size": 21.5, "mean_absolute_difference_in_changes_between_members_as_percent_of_their_mean_size": 8.1}, "r²SCAN-D4 against ωB97M-V": {"on_each_member's_sign": {"agree": 4, "disagree": 0}, "on_each_pair's_order": {"agree": 6, "disagree": 0}, "mean_difference": 0.0075, "mean_absolute_difference_as_percent_of_the_mean_size": 12.6, "mean_absolute_difference_in_changes_between_members_as_percent_of_their_mean_size": 15.1}, "B2GP-PLYP-D3(BJ) against ωB97M-V": {"on_each_member's_sign": {"agree": 4, "disagree": 0}, "on_each_pair's_order": {"agree": 6, "disagree": 0}, "mean_difference": 0.115, "mean_absolute_difference_as_percent_of_the_mean_size": 17.6, "mean_absolute_difference_in_changes_between_members_as_percent_of_their_mean_size": 5.3}, "CCSD(T) against ωB97M-V": {"on_each_member's_sign": {"agree": 4, "disagree": 0}, "on_each_pair's_order": {"agree": 6, "disagree": 0}, "mean_difference": 0.035, "mean_absolute_difference_as_percent_of_the_mean_size": 13.0, "mean_absolute_difference_in_changes_between_members_as_percent_of_their_mean_size": 12.4}}}]}